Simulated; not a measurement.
{"formula": "TiV14Cr", "space_group": "Cmmm", "property": "orbital make-up of the electronic states", "method": {"name": "r²SCAN, with Löwdin's projections of the states", "program": "our DFT code", "known_error": "In our tests on 61 crystals, our DFT code and VASP agreed within 0.05 eV on a centre and 1 point on a share nine times in ten, but another choice of orbitals often changes a share by 10 to 60% of itself, and typically moves a centre by 0.1 eV, or by 0.3 for an early metal's d and 0.7 for a metal's p."}, "notes": ["Our DFT code projects the states on free atoms' orbitals, made orthogonal by Löwdin's method, and our own script averages over energy, so counts and shares are approximate.", "A shell's centre is the mean energy of the middle 80% of its filled states, over all its element's atoms, and its marks are the means around their 10% and 90% points. Its count includes its share of the bonds, so a formally empty shell has one too.", "Energies are from the Fermi level, and states are counted down to −17 eV. A shell may have gaps between its marks, so its centre is a mean and needn't be a level. Weight in a distant band can pull a mark far out, and the centre too.", "Densities of states are of both spins, and are converged to about 5%, except beside narrow peaks and in dips. Those at the Fermi level are averaged over about 0.1 eV, so beside a steep edge they take in its tail.", "The rest of the states lies in shells that aren't named, such as most elements' outer s, or in no orbital, as between the atoms. Most metals' empty p shells aren't projected on, so their neighbours' counts and shares take in part of that weight.", "The remaining notes are on the crystal's structure and ground state.", "r²SCAN puts the magnetic metals Cr, Fe and Co too low in energy beside many of their compounds, so one that has been made can seem unstable, most of all where that element is among its competing phases.", "r²SCAN can give a metal moments that are too large, or that the real one lacks, and can choose the wrong order."], "structure": {"cell": {"a": 6.015, "b": 8.464, "c": 8.496}, "sites": [["Ti", "2a", 0, 0, 0], ["V", "2c", 0.5, 0, 0.5], ["V", "2d", 0, 0, 0.5], ["V", "4e", 0.25, 0.25, 0], ["V", "4f", 0.25, 0.25, 0.5], ["V", "8n", 0, 0.2475, 0.2535], ["V", "8o", 0.2581, 0, 0.2576], ["Cr", "2b", 0.5, 0, 0]], "relaxed_in": "r²SCAN", "starting_structure": "a calculated one from the Alexandria database"}, "values": {"filled_shells": {"Ti 3d": {"electrons_per_atom": 3.0, "centre_eV": -1.54, "lower_mark_eV": -3.0, "upper_mark_eV": -0.3}, "V 3d": {"electrons_per_atom": 4.0, "centre_eV": -1.36, "lower_mark_eV": -2.9, "upper_mark_eV": -0.3}, "Cr 3d": {"electrons_per_atom": 5.2, "centre_eV": -1.71, "lower_mark_eV": -2.9, "upper_mark_eV": -0.5}}, "states_at_the_fermi_level_per_eV_per_atom": 1.38, "mean_states_per_eV_per_atom_in_ranges_from_the_fermi_level": {"−1.5 to 0 eV": 1.73, "−0.3 to 0 eV": 1.63, "0 to 0.3 eV": 1.19, "0 to 1.5 eV": 0.77}, "shares_at_the_fermi_level_percent": {"V 3d": 78, "Ti 3d": 4, "Cr 3d": 3, "the rest": 14}, "states_at_the_fermi_level_per_eV_per_atom_of_its_element": {"Ti 3d": 0.96, "V 3d": 1.23, "Cr 3d": 0.76}}, "ground_state": {"method": "r²SCAN", "program": "our DFT code", "energy_above_hull_meV_per_atom": 29, "magnetic_order": "ferrimagnetic"}, "notes_on_the_results": {"notes": ["Within 1.5 eV of the Fermi level the density of states, per eV and atom and averaged over about 0.1 eV, is highest (1.94) at −0.40 eV. It stays above half of that from −1.63 to +0.42 eV, which reaches beyond those 1.5 eV. Within 1.5 eV of the Fermi level it is lowest (0.47) at +0.90 eV."]}, "run_times": {"this_property": ["Our DFT code, r²SCAN single point with density of states (16 atoms, 245 k-points, 1,568-point k-mesh for the density of states, spin-polarised): 2.2 min on 16 vCPUs (AMD EPYC)."]}}